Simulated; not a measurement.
{"formula": "Hf4InAsN2", "space_group": "P-6m2", "property": "optical response and colour of a metal", "method": {"name": "r²SCAN", "program": "dft", "known_error": "In our tests on 21 metals, its reflectance near 633 nm missed the measured one by 4 percentage points in the median, but by 19 to 28 in copper, TiN and AuAl₂, and in an earlier test by 38 in VN."}, "notes": ["The spectrum is that of independent particles, without local fields or spin–orbit coupling. The free electrons' damping isn't calculated, but taken as 0.1 eV. The transitions between bands are smeared by 0.1 eV, and their lifetimes, which would smooth peaks and dips, are left out.", "A reflectance is a flat surface's at normal incidence, and the colour is that of its mirror reflection in daylight. They and ε are means over polarisations. The film is free-standing and has that mean ε, and the sunlight is AM1.5G. The sphere is far smaller than the wavelength, and a value for a range is a mean over photon energy.", "The lowest plasmon is taken as the first energy at which ε₁ rises through zero with an ε₂ under 2, or under 5 if that zero is sharp. The strongest peak of energy loss can lie far higher. Over 8 eV ε₁ often grazes zero, so the plasmon can be many eV wide, and another zero could have counted. Its energy hasn't been tested against measurement."], "structure": {"cell": {"a": 3.323, "c": 13.413}, "sites": [["Hf", "2g", 0, 0, 0.361], ["Hf", "2h", "1/3", "2/3", 0.18], ["In", "1a", 0, 0, 0], ["As", "1d", "1/3", "2/3", 0.5], ["N", "2i", "2/3", "1/3", 0.2687]], "relaxed_in": "r²SCAN", "starting_structure": "a calculated one from the Open Quantum Materials Database"}, "values": {"unscreened_plasma_energy_of_free_electrons_eV": 3.37, "least_unscreened_plasma_energy_over_polarisations_eV": 2.89, "polarisation_of_plasmon_and_onset": "across c", "lowest_plasmon_eV": 16.37, "interband_onset_eV": null, "reflectance_percent": {"450 nm": 51, "550 nm": 52, "633 nm": 52, "650 nm": 52}, "permittivity_at_633_nm": {"ε1": 2.2, "ε2": 20}, "interband_ε2": {"0.5 eV": 49, "0.75 eV": 40, "1 eV": 35, "1.25 eV": 30, "1.5 eV": 28, "2 eV": 20, "3 eV": 15, "5 eV": 7.6}, "colour_CIELAB": {"L*": 77, "a*": 0, "b*": 1, "C*": 1}, "sunlight_absorbed_by_an_opaque_piece_percent": 44, "daylight_through_a_10_nm_film_percent": 24, "width_of_hyperbolic_range_eV": 0.0, "absorption_of_a_small_sphere_in_water_um2_per_um3": {"400 to 700 nm": 14, "700 to 1350 nm": 5.1}, "mean_interband_ε2_from_800_to_2500_nm": 35}, "ground_state": {"method": "r²SCAN", "program": "dft", "energy_above_hull_meV_per_atom": 79, "magnetic_order": "none"}, "notes_on_the_results": {"notes": ["The free electrons' plasma energy is 3.37 eV (3.6 across c and 2.9 along c). The plasmon is given for light polarised across c, where the crystal conducts best. That polarisation's ε₁ first rises through zero at 0.79 eV, but with an ε₂ of 43 that is too damped to count as a plasmon. The lowest zero that is sharp, or has little loss, is the plasmon at 16.37 eV.", "Up to 8 eV, the mean ε₂ of the transitions between bands has a local peak of 6.9 at 7.2 eV. For light polarised across c, the ε₂ of the transitions between bands is already over 1 at 0.3 eV, the lowest energy that is looked at, so no onset is given. A clear window, in which it stays under 1 just above the plasmon, is looked for only where the plasmon lies under 5 eV.", "At 633 nm, by axis, ε is −0.34 + 22i across c and 7.3 + 18i along c. Depending on the polarisation, it reflects 55% across c and 47% along c, a contrast of 8 points.", "The absorption of a small sphere of it in water has no strong, clear peak between 0.5 and 5 eV, but rises to 60 μm² per μm³ by 5 eV. The sphere's plasmon needs ε₁ near −3.5 and a small ε₂.", "From 5.46 eV to 7.45 eV, ε₁ is negative for one polarisation and positive for another, and that is the widest of several such stretches. But to count as hyperbolic it has to be larger in size than ε₂ in both, and no such range is 0.05 eV wide. Within that stretch it comes nearest at 6.30 eV, where ε is 0.90 + 6.3i across c and −1.1 + 7.5i along c."]}, "run_times": {"this_property": ["r²SCAN single point with independent-particle optics (8 atoms, 676 k-points, 132 bands, k·p interpolation between the k-points): 1.9 min on 4 vCPUs (AMD EPYC)."]}}